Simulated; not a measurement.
{"formula": "Ba2HfSe2S2", "space_group": "I4/mmm", "property": "band gap", "method": {"name": "HSE06, without phonons or spin–orbit coupling, but for the values that name the coupling", "program": "dft", "known_error": "In our tests on 150 semiconductors to which it gave 1 to 4 eV, HSE06 missed the measured gap by 0.3 eV on average, and was up to about 1 eV too narrow in ionic ones."}, "notes": ["The change that spin–orbit coupling makes to the gap is from HSE06 made self-consistent with it.", "In our tests on 16 gaps under 4 eV, HSE06 with the coupling was 0.2 eV narrower than measured on average, and it can be 1 eV narrower in an ionic crystal."], "structure": {"cell": {"a": 4.939, "c": 16.352}, "sites": [["Ba", "4e", 0, 0, 0.3611], ["Hf", "2a", 0, 0, 0], ["Se", "4e", 0, 0, 0.1644], ["S", "4c", 0, 0.5, 0]], "relaxed_in": "r²SCAN+rVV10", "starting_structure": "a calculated one from the Alexandria database"}, "values": {"band_gap_eV": 1.4, "gap_type": "direct", "valence_top_at": "Γ", "conduction_bottom_at": "Γ", "least_direct_gap_eV": 1.4, "band_gap_with_spin_orbit_eV": 1.27, "least_direct_gap_with_spin_orbit_eV": 1.27}, "ground_state": {"method": "r²SCAN+rVV10", "program": "dft", "energy_above_hull_meV_per_atom": 0, "band_gap_eV": 0.96, "band_gap_with_spin_orbit_eV": 0.85, "magnetic_order": "none"}, "run_times": {"this_property": ["HSE06 single point with band energies (7 atoms, 72 k-points, bands at 2 k-points): 22 s on 16 vCPUs (AMD EPYC).", "HSE06 single point (7 atoms, 25 k-points): 8 s on 16 vCPUs (AMD EPYC).", "HSE06+SOC single point (7 atoms, 25 k-points): 50 s on 16 vCPUs (AMD EPYC).", "Together these used 21 vCPU-minutes."]}}